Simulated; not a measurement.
{"formula": "Gd2HfO5", "space_group": "Cmcm", "property": "surface energy and band edges", "of": {"face": "(1 0 0)", "termination": "Gd2HfO5, with Gd2HfO5 at 2.06 Å beneath it as cut"}, "method": {"name": "r²SCAN on a slab, with HSE06 for the band edges that are marked so", "program": "dft", "known_error": "Magnets with a gap are untested, and on ten faces of other crystals ionisation energies were on average 0.8 eV too low in r²SCAN and 0.4 eV off in HSE06, and up to 1.7 and 1.1 too low."}, "notes": ["The slab was started in the crystal's magnetic order, and no other was tried at the face.", "The band edges are the crystal's own, and leave out the face's states in the gap.", "The moments are sizes, for each element's outermost atoms, however deep those lie. Each is within a sphere whose radius is about 0.4 of its atom's shortest bond, so a change in that bond at the face changes the value by that alone.", "The cut breaks 6.4 Gd–O (2.23 Å) and 3.2 Hf–O (2.15 Å) bonds per nm², for the two new faces together.", "The slab's atoms weren't shaken in DFT, so any distortion that orders the orbitals at the face may have been missed. In our tests with a U on six faces whose ions have a choice of orbitals, shaking lowered two surface energies, by 12 and 23%.", "The slab is bare and stoichiometric. A learned potential (PET-OMat, with Tb for Gd) chose its cut and starting positions, from which r²SCAN relaxed it, with its middle held. A reconstruction may have been missed.", "The values leave out spin–orbit coupling.", "The remaining notes are on the crystal's structure and ground state.", "The gap in r²SCAN is typically 20 to 30% too narrow, by our tests.", "r²SCAN can choose the wrong magnetic order, or give one to a crystal that really has none."], "caution": "Some of these results are doubtful; see the notes after them.", "values": {"surface_energy_J_per_m2": 0.89, "ionisation_energy_eV": 5.36, "electron_affinity_eV": 1.12, "ionisation_energy_hse06_eV": 6.11, "electron_affinity_hse06_eV": 0.68, "gap_at_face_eV": 3.75, "filled_surface_states_above_valence_top_eV": 0.21, "empty_surface_states_below_conduction_bottom_eV": 0.29, "tensile_surface_stress_averaged_over_directions_N_per_m": 1.3, "outer_atoms_move_out_from_slab_middle_A": {"O": {"least": -0.13, "greatest": 0.23}, "Gd": 0.01, "Hf": -0.25}, "moment_within_spheres_of_topmost_atoms_μB": {"Gd": 6.81}, "their_moment_within_spheres_in_the_crystal_μB": {"Gd": 6.83}}, "structure": {"cell": {"a": 4.117, "b": 11.4, "c": 10.922}, "sites": [["Gd", "8f", 0, 0.1392, 0.0676], ["Hf", "4c", 0, 0.8252, 0.25], ["O", "4c", 0, 0.2706, 0.25], ["O", "8f", 0, 0.0491, 0.6195], ["O", "8f", 0, 0.288, 0.5901]], "relaxed_in": "r²SCAN", "starting_structure": "a calculated one from the Materials Project", "slab": {"atoms": 128, "thickness_A": 16.5, "surface_cell": {"a": 10.92, "b": 11.4, "gamma": 90.0}}}, "ground_state": {"method": "r²SCAN", "program": "dft", "energy_above_hull_meV_per_atom": 55, "magnetic_order": "antiferromagnetic"}, "notes_on_the_results": {"notes": ["The lowest of the face's empty states lies only 1.41 eV under the vacuum level, and so may reach well outside the face.", "The remaining notes are on the crystal's structure and ground state.", "Another structure of this formula, one from the Materials Project in space group Pnma, lies 6 meV per atom below the crystal."]}, "run_times": {"this_property": ["The learned potential PET-OMat, first guess at the structure, which DFT may not use (16 atoms): 10 s on 4 vCPUs (Intel Xeon).", "The learned potential PET-OMat, screening and relaxations of candidate slabs, 3 runs (at most 96 atoms): from 23 s (1 face) to 6.6 min (15 faces) on 16 vCPUs, summing to 7.7 min.", "r²SCAN relaxation in a fixed cell (48 atoms, 6 k-points, spin-polarised, cell with vacuum, 5 steps): 5.6 min on 4 vCPUs (Intel Xeon Platinum 8488C).", "r²SCAN relaxation in a fixed cell (80 atoms, 4 k-points, spin-polarised, cell with vacuum, 5 steps): 2.5 min on 16 vCPUs (AMD EPYC).", "r²SCAN single point, 3 runs (spin-polarised): from 41 s (16 atoms, 48 k-points) to 3.8 min (48 atoms, 8 k-points, cell with vacuum) on 4 vCPUs, summing to 5.1 min.", "r²SCAN single point (80 atoms, 4 k-points, spin-polarised, cell with vacuum): 5 s on one H100 GPU.", "r²SCAN relaxation in a fixed cell, 4 runs (spin-polarised, cell with vacuum): from 20 s (16 atoms, 16 k-points, 5 steps) to 5.2 min (128 atoms, 4 k-points, 7 steps) on 16 vCPUs (AMD EPYC), summing to 9.1 min.", "r²SCAN single point, 5 runs (spin-polarised, cell with vacuum): from 28 s (48 atoms, 4 k-points) to 2.7 min (128 atoms, 4 k-points) on 16 vCPUs (AMD EPYC), summing to 6.6 min.", "r²SCAN single point, 3 runs (16 atoms, spin-polarised): from 23 s (9 k-points, cell with vacuum) to 50 s (25 k-points, cell with vacuum) on 4 vCPUs (AMD EPYC), summing to 1.9 min.", "r²SCAN single point with band energies, 3 runs (spin-polarised, cell with vacuum): from 1.9 min (32 atoms, 25 k-points, bands at 32 k-points) to 10 min (128 atoms, 4 k-points, bands at 12 k-points) on 16 vCPUs (AMD EPYC), summing to 16 min.", "r²SCAN single point with band energies (16 atoms, 24 k-points, bands at 1 k-point, spin-polarised): 25 s on 4 vCPUs (AMD EPYC).", "HSE06 single point with band energies (16 atoms, 24 k-points, bands at 1 k-point, spin-polarised): 37 s on 16 vCPUs (AMD EPYC).", "HSE06 single point, 3 runs (spin-polarised, cell with vacuum): from 40 s (16 atoms, 9 k-points) to 9.8 min (80 atoms, 4 k-points) on 16 vCPUs (AMD EPYC), summing to 14 min.", "Together these used 16 vCPU-hours and 5 s of an H100.", "These runs were for 3 cuts of its faces together."]}}